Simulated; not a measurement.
{"formula": "TiTeSe", "space_group": "P-3m1", "property": "random alloy", "of": {"alloy": "Ti(Te1-xSex)2", "x": 0.5}, "method": {"name": "r²SCAN+rVV10 on a special quasirandom cell of 63 atoms, at 0 K and without the entropy of mixing", "program": "The DFT code, and icet 4.0 for the arrangement", "known_error": "We have no test on such alloys, and in our tests on eight alloys of two metals, the mixing energy missed the measured or fitted one by 17 meV per atom on average, and by 48 in Cu–Au."}, "notes": ["Neither end member was found to have moments, and the cell was calculated without spin.", "The distances are means over each shared site's 3 nearest atoms.", "The formation energy is relative to ω-Ti (lower in r²SCAN+rVV10 than its usual form), trigonal Te and trigonal Se."], "values": {"mixing_energy_meV_per_atom": 8.2, "interaction_parameter_eV_per_shared_site": 0.049, "formation_energy_eV_per_atom": -1.059, "density_g_per_cm3": 5.63, "volume_Å3_per_atom": 25.01, "volume_above_vegards_law_percent": 1.7, "mean_nearest_neighbour_distances_Å": {"Ti–Te": 2.77, "Ti–Se": 2.55}}, "structure": {"cell": {"a": 3.66, "c": 6.467}, "sites": [["Ti", "1a", 0, 0, 0], [{"Te": 0.5, "Se": 0.5}, "2d", "1/3", "2/3", 0.2489]], "relaxed_in": "r²SCAN+rVV10", "starting_structure": "one between the relaxed TiTe2 and TiSe2, both begun in the structure of TiTe2, which is a measured one from the Crystallography Open Database"}, "ground_state": {"method": "r²SCAN+rVV10", "program": "dft", "energy_above_hull_meV_per_atom": 16}, "notes_on_the_results": {"notes": ["By a learned potential, TiSe2 would distort in this structure and gain 1 meV per atom. Its energy and volume leave that out, while the alloy's cell was free to distort, so the mixing energy may be too low, and the departure from Vegard's law may be the distortion's.", "Among measured and predicted phases the hull is of TiTeSe (P3m1), and lies 8 meV per atom below the end members in this structure, from which the mixing energy is taken.", "The mixing energy takes the end members on the cell's own k-points, and would be 8.1 meV per atom with them on their usual meshes. In our tests on small cells of metals, the k-points left errors of up to 4 meV per atom in the mixing energy.", "The structure is the supercell's average, in TiTe2's symmetry, and the atoms lie up to 0.22 Å from its sites. A learned potential took the relaxation's first steps, and DFT finished it.", "The crystal lies 16 meV per atom above another structure of this formula, one from the Materials Project in space group P3m1. That structure has a formation energy of −1.076 eV per atom and 24.8 Å³ per atom, and is listed with 3 atoms in its primitive cell. On its own mesh of k-points, that structure's gap is zero in r²SCAN+rVV10."]}, "run_times": {"this_property": ["r²SCAN+rVV10 single point, 8 runs (3 atoms): from 5 s (576 k-points, light settings) to 9 s (576 k-points, spin-polarised, light settings) on 4 vCPUs (AMD EPYC), summing to 57 s.", "r²SCAN+rVV10 single point, 3 runs: from 14 s (3 atoms, 1,512 k-points) to 3.5 min (63 atoms, 72 k-points) on 16 vCPUs (AMD EPYC), summing to 4.0 min.", "r²SCAN+rVV10 relaxation, 5 runs: from 9 s (3 atoms, 576 k-points, spin-polarised, 6 steps) to 5.1 min (63 atoms, 36 k-points, 5 steps) on 16 vCPUs (AMD EPYC), summing to 5.8 min.", "r²SCAN+rVV10 relaxation (3 atoms, 648 k-points, 6 steps): 9 s on 4 vCPUs (AMD EPYC).", "r²SCAN+rVV10 single point with band energies, 3 runs (3 atoms): from 8 s (847 k-points, bands at 26 k-points) to 15 s (648 k-points, bands at 320 k-points) on 4 vCPUs (AMD EPYC), summing to 34 s.", "r²SCAN+rVV10 single point with band energies (3 atoms, 847 k-points, bands at 1,356 k-points): 9 s on 16 vCPUs (AMD EPYC).", "r²SCAN+rVV10 single point with density of states (3 atoms, 2,025 k-points): 15 s on 4 vCPUs (AMD EPYC).", "r²SCAN+rVV10+SOC single point with density of states (3 atoms, 2,025 k-points): 11 s on 16 vCPUs (AMD EPYC).", "The learned potential PET-MAD, first guess at the structure, which DFT may not use (3 atoms): 10 s on 4 vCPUs (Intel Xeon).", "The learned potential PET-MAD, relaxations of the shaken end members, with the choice of their supercell, 2 runs: 50 s (63 atoms) and 59 s (99 atoms) on 4 vCPUs (Intel Xeon).", "HSE06 single point with band energies, 2 runs (3 atoms, bands at 3 k-points): 26 s (196 k-points) and 38 s (288 k-points) on 16 vCPUs (AMD EPYC).", "icet and the learned potential PET-MAD, search for a special quasirandom structure, and its relaxation to start DFT from (63 atoms): 51 s on 4 vCPUs (Intel Xeon).", "Together these used 3.3 vCPU-hours.", "Of these, the runs added for a random alloy's supercell (methods run: r²SCAN+rVV10, a learned potential, HSE06) used 3.3 vCPU-hours.", "A calculation may also rest on runs that weren't added for it.", "Its runs, timed or not, include those on its pure end members."]}}